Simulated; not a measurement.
{"formula": "Bi12O16F5", "space_group": "P-1", "property": "a calculation that gave no result", "of": {"calculation": "a calculation of field gradients", "settings": {"element": "Bi", "spin_orbit": false}}, "method": {"name": "a calculation of field gradients, for the crystal as relaxed in r²SCAN", "program": "dft"}, "notes": ["The remaining notes are on the crystal's structure and ground state.", "r²SCAN can choose the wrong magnetic order, or give one to a crystal that really has none."], "caution": "The crystal's structure or ground state is in some doubt; see the notes after the results.", "structure": {"cell": {"a": 7.685, "b": 10.444, "c": 13.393, "alpha": 79.19, "beta": 84.46, "gamma": 85.98}, "sites": [["Bi", "2i", 0.0307, 0.4332, 0.8697], ["Bi", "2i", 0.0773, 0.2597, 0.6372], ["Bi", "2i", 0.1219, 0.052, 0.3802], ["Bi", "2i", 0.1832, 0.8996, 0.1383], ["Bi", "2i", 0.2157, 0.4367, 0.3913], ["Bi", "2i", 0.2425, 0.737, 0.8854], ["Bi", "2i", 0.2594, 0.2737, 0.1103], ["Bi", "2i", 0.2927, 0.5721, 0.6332], ["Bi", "2i", 0.319, 0.1037, 0.862], ["Bi", "2i", 0.3711, 0.9468, 0.6176], ["Bi", "2i", 0.4211, 0.7491, 0.3704], ["Bi", "2i", 0.4593, 0.59, 0.1188], ["O", "2i", 0.0083, 0.635, 0.9359], ["O", "2i", 0.0491, 0.2057, 0.8083], ["O", "2i", 0.0771, 0.4492, 0.6951], ["O", "2i", 0.0962, 0.0637, 0.5527], ["O", "2i", 0.1358, 0.6167, 0.4451], ["O", "2i", 0.1743, 0.8672, 0.3133], ["O", "2i", 0.2237, 0.4599, 0.1647], ["O", "2i", 0.2305, 0.7265, 0.0632], ["O", "2i", 0.2672, 0.5788, 0.7968], ["O", "2i", 0.2895, 0.2679, 0.9481], ["O", "2i", 0.3007, 0.3784, 0.5429], ["O", "2i", 0.327, 0.1411, 0.6841], ["O", "2i", 0.3845, 0.9589, 0.4465], ["O", "2i", 0.4423, 0.5403, 0.328], ["O", "2i", 0.451, 0.7879, 0.2], ["O", "2i", 0.4866, 0.6275, 0.9407], ["F", "1a", 0, 0, 0], ["F", "1d", 0.5, 0, 0], ["F", "2i", 0.0178, 0.9176, 0.7871], ["F", "2i", 0.1233, 0.7771, 0.6182], ["F", "2i", 0.4574, 0.2519, 0.3735], ["F", "2i", 0.4778, 0.0776, 0.2163]], "relaxed_in": "r²SCAN", "starting_structure": "a calculated one from the Materials Project"}, "ground_state": {"method": "r²SCAN", "program": "dft", "energy_above_hull_meV_per_atom": 44, "magnetic_order": "ferromagnetic", "kind_of_order_is_decided_in_this_method": false}, "notes_on_the_results": {"notes": ["It was stopped before it finished.", "The remaining notes are on the crystal's structure and ground state.", "The crystal's relaxation began in space group C2 with 33 atoms in the primitive cell, and didn't keep that symmetry.", "The magnetic order is undecided, since the lowest states are too close to rank with confidence.", "The gap depends on the order: in r²SCAN and on the same k-points, another state, with opposed spins and no net moment, has a gap that is 0.06 eV wider.", "The ground state's band edges weren't searched for again with spin–orbit coupling, so its gap with that may be too wide.", "In r²SCAN, a gap as narrow as this crystal's is often half the real one, or less."]}, "run_times": {"this_calculation": ["r²SCAN single point with electric field gradients, out of memory (132 atoms, 60 k-points, spin-polarised, 800 eV cutoff): 21 s on 16 vCPUs (Intel Xeon)."]}}